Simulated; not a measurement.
{"formula": "YFe5", "space_group": "P6/mmm", "property": "surface energy and work function", "of": {"face": "(0 0 0 1)", "terminations": ["3 Fe, with YFe2 at 1.96 Å beneath it as cut", "YFe2, with 3 Fe at 1.96 Å beneath it as cut"]}, "method": {"name": "r²SCAN on a slab", "program": "dft", "known_error": "In our r²SCAN tests on four faces of Fe and Ni, work functions were 0.25 to 1.0 eV too low, and Fe's mean surface energy matched measurement; other magnets' are untested."}, "notes": ["The slab was started in the crystal's magnetic order, and no other was tried at the face.", "The surface stress is rough: in our test on one face of a metal, it went from 0.8 to 1.9 N/m with the mesh and the thickness.", "The moments are sizes, for each element's outermost atoms, however deep those lie. Each is within a sphere whose radius is about 0.4 of its atom's shortest bond, so a change in that bond at the face changes the value by that alone.", "The cut breaks 26.3 Fe–Fe (2.46 Å) and 26.3 Y–Fe (3.23 Å) bonds per nm², for the two new faces together.", "The slab's two sides differ, so its energy and stress are their means, and any pair of numbers is in the order of the terminations.", "The slab is bare and stoichiometric. A learned potential (PET-OMat) chose its cut and starting positions, from which r²SCAN relaxed it, with its middle held. A reconstruction may have been missed, and no other thickness was tried.", "The remaining notes are on the crystal's structure and ground state.", "r²SCAN puts the magnetic metals Cr, Fe and Co too low in energy beside many of their compounds, so one that has been made can seem unstable, most of all where that element is among its competing phases.", "r²SCAN can give a metal moments that are too large, or that the real one lacks, and can choose the wrong order."], "values": {"mean_surface_energy_J_per_m2": 2.09, "work_function_eV": [4.18, 3.79], "mean_tensile_surface_stress_averaged_over_directions_N_per_m": 0.7, "outer_atoms_move_out_from_slab_middle_A": [{"Fe": -0.02}, {"Y": -0.3, "Fe": -0.07}], "moment_within_spheres_of_topmost_atoms_μB": [{"Fe": 2.99, "Y": 0.35}, {"Fe": 2.87, "Y": 0.32}], "their_moment_within_spheres_in_the_crystal_μB": [{"Fe": 2.77, "Y": 0.37}, {"Fe": 2.69, "Y": 0.37}]}, "structure": {"cell": {"a": 5.132, "c": 3.929}, "sites": [["Y", "1a", 0, 0, 0], ["Fe", "2c", "1/3", "2/3", 0], ["Fe", "3g", 0.5, 0, 0.5]], "relaxed_in": "r²SCAN", "starting_structure": "a calculated one from the Materials Project", "slab": {"atoms": 18, "thickness_A": 11.8, "surface_cell": {"a": 5.13, "b": 5.13, "gamma": 120.0}}}, "ground_state": {"method": "r²SCAN", "program": "dft", "energy_above_hull_meV_per_atom": 21, "magnetic_order": "ferromagnetic"}, "run_times": {"this_property": ["The learned potential PET-OMat, first guess at the structure, which DFT may not use (6 atoms): 11 s on 4 vCPUs (Intel Xeon).", "The learned potential PET-OMat, screening and relaxations of candidate slabs, 3 runs (at most 96 atoms): from 38 s (1 face) to 2.3 min (12 faces) on 16 vCPUs (Intel Xeon), summing to 3.6 min.", "r²SCAN relaxation in a fixed cell, 5 runs (spin-polarised, cell with vacuum): from 29 s (18 atoms, 64 k-points, 4 steps) to 6.3 min (48 atoms, 24 k-points, 6 steps) on 16 vCPUs (AMD EPYC), summing to 12 min.", "r²SCAN single point, 7 runs (spin-polarised): from 23 s (6 atoms, 2,783 k-points) to 6.5 min (48 atoms, 54 k-points, cell with vacuum) on 16 vCPUs (AMD EPYC), summing to 17 min.", "r²SCAN single point, 2 runs (6 atoms, spin-polarised): 17 s (2,057 k-points) and 76 s (2,310 k-points) on 4 vCPUs (AMD EPYC).", "Together these used 8.9 vCPU-hours.", "These runs were for 5 cuts of its faces together."]}}